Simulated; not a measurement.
{"formula": "MnPd3Cu4", "space_group": "I4/mmm", "property": "altermagnetism and spin splitting", "method": {"name": "r²SCAN", "program": "dft", "known_error": "Its classing of a given order agreed with a second analysis for all 137 antiferromagnets in our tests, so it is as sure as the calculated order and structure."}, "notes": ["These values belong to the calculated collinear order, which may well not be the real one, and another order would have others.", "The remaining notes are on the crystal's structure and ground state.", "r²SCAN can give a metal moments that are too large, or that the real one lacks, and can choose the wrong order."], "caution": "The crystal's structure or ground state is in some doubt; see the notes after the results.", "structure": {"cell": {"a": 3.887, "c": 14.038}, "sites": [["Mn", "2a", 0, 0, 0], ["Pd", "2b", 0, 0, 0.5], ["Pd", "4e", 0, 0, 0.2506], ["Cu", "8g", 0, 0.5, 0.126]], "relaxed_in": "r²SCAN", "starting_structure": "a calculated one from the Alexandria database"}, "values": {"is_altermagnet": false, "largest_spin_moment_within_a_sphere_μB": 4.11}, "ground_state": {"method": "r²SCAN", "program": "dft", "energy_above_hull_meV_per_atom": 64, "magnetic_order": "antiferromagnetic", "kind_of_order_is_decided_in_this_method": false}, "notes_on_the_results": {"notes": ["In the calculated order, spins are parallel out to 5.50 Å, and opposed in all of the Mn–Mn pairs at 7.54 Å and in none at 7.77 Å. The real crystal's pattern can be another.", "It isn't an altermagnet, since a translation takes one spin's atoms to the other's, which makes the two spins' bands the same at every k-point. None of the orders that were searched is one.", "The remaining notes are on the crystal's structure and ground state.", "Another structure of this formula, one from Alexandria in space group Immm, lies 48 meV per atom below the crystal.", "The magnetic order is undecided, since the lowest states are too close to rank with confidence."]}}